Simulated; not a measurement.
{"formula": "C4H6O7Sr", "space_group": "P2_1", "property": "phonon spectrum", "method": {"name": "harmonic phonons by finite displacements in r²SCAN+rVV10", "program": "The DFT code for the forces and phonopy 4.13 for the interpolation, with our own scripts for the force constants and sums", "known_error": "In our tests of r²SCAN on insulators without moments, the highest optical frequency at Γ, without any longitudinal shift, was typically 1.3% from the measured one (91 crystals) and the entropy at 298 K 1.2% (62), with nine in ten within about 6 and 4%, but one soft polar mode was 30% too low."}, "notes": ["The force constants are from frozen waves at 8 distinct wavevectors, on a superlattice that is at least 13 Å across.", "The LO–TO splitting is from Born charges and ε∞ found by perturbation theory with r²SCAN.", "The optical frequencies at Γ are without the shift of the longitudinal modes.", "The sums over the modes are given whether or not the crystal survives to each temperature, and leave out anharmonicity and thermal expansion.", "An instability between the calculated wavevectors could be missed, as could a weak one to a uniform strain.", "The Debye temperature is that of a Debye spectrum with the same mean frequency, and can lie far from the usual one, which rests on the sound waves.", "The dispersion's lines are in the reciprocal axes of the conventional cell, and run from Γ up to the wave that doubles the primitive cell. A point with * is interpolated, which is least sure for the lowest branches, and can make a real mode imaginary. At ζ = 0 the longitudinal modes have their shift for that direction. Only the lowest and the highest modes are listed, and … stands for the rest.", "Wavevectors q are in the reciprocal axes of the conventional cell.", "The remaining notes are on the crystal's structure and ground state.", "The gap in r²SCAN+rVV10 is typically 20 to 30% too narrow, by our tests."], "caution": "Some of these results are doubtful; see the notes after them.", "values": {"has_imaginary_modes": null, "highest_frequency_cm-1": 3764, "optical_frequencies_at_gamma_cm-1": [53, 62, 72, 83, 89, 93, 112, 118, 121, 121, 135, 137, 146, 153, 158, 172, 176, 184, 184, 190, 195, 201, 208, 212, 212, 229, 236, 239, 262, 275, 298, 320, 337, 344, 361, 376, 379, 393, 411, 502, 514, 518, 529, 541, 546, 594, 600, 611, 615, 697, 701, 750, 758, 760, 777, 833, 838, 843, 860, 895, 897, 935, 937, 1000, 1008, 1016, 1016, 1068, 1078, 1133, 1135, 1244, 1248, 1255, 1279, 1313, 1316, 1317, 1343, 1422, 1428, 1450, 1458, 1461, 1470, 1512, 1512, 1584, 1600, 1606, 1606, 1623, 1641, 3010, 3024, 3029, 3031, 3037, 3043, 3257, 3282, 3428, 3437, 3758, 3762], "highest_longitudinal_frequency_at_gamma_cm-1": 3764, "frequencies_at_zone_boundary_cm-1": {"q = (1/2, 0, 1/2)": [32, 36, 54, 77, 80, 83, 89, 95, 96, 103, 119, 124, 129, 133, 145, 148, 148, 157, 170, 177, 180, 184, 192, 194, 206, 213, 216, 221, 228, 229, 239, 244, 282, 295, 334, 335, 347, 365, 376, 387, 400, 402, 509, 516, 517, 522, 543, 547, 598, 604, 608, 612, 701, 703, 749, 760, 760, 770, 839, 842, 847, 855, 897, 899, 942, 943, 996, 999, 1017, 1020, 1068, 1080, 1124, 1147, 1246, 1247, 1263, 1271, 1310, 1315, 1329, 1355, 1412, 1426, 1450, 1455, 1473, 1474, 1509, 1519, 1580, 1589, 1610, 1629, 1636, 1648, 3012, 3028, 3030, 3036, 3040, 3060, 3255, 3288, 3430, 3442, 3758, 3762], "q = (0, 1/2, 0)": [36, 36, 51, 51, 72, 72, 89, 89, 112, 112, 129, 129, 134, 134, 142, 142, 157, 157, 174, 174, 181, 181, 192, 192, 202, 202, 212, 212, 239, 239, 253, 253, 282, 282, 336, 336, 359, 359, 371, 371, 399, 399, 510, 510, 528, 528, 545, 545, 598, 598, 615, 615, 699, 699, 757, 757, 769, 769, 834, 834, 854, 854, 896, 896, 936, 936, 1003, 1003, 1015, 1015, 1074, 1074, 1138, 1138, 1246, 1246, 1266, 1266, 1313, 1313, 1334, 1334, 1424, 1424, 1454, 1454, 1465, 1465, 1512, 1512, 1603, 1603, 1619, 1619, 1638, 1638, 3022, 3022, 3030, 3030, 3041, 3041, 3281, 3281, 3432, 3432, 3762, 3762], "q = (0, 1/2, 1/2)": [43, 43, 68, 68, 80, 80, 98, 98, 107, 107, 116, 116, 133, 133, 146, 146, 160, 160, 165, 165, 176, 176, 189, 189, 201, 201, 222, 222, 232, 232, 258, 258, 284, 284, 334, 334, 359, 359, 374, 374, 400, 400, 516, 516, 522, 522, 545, 545, 598, 598, 616, 616, 706, 706, 756, 756, 763, 763, 840, 840, 854, 854, 896, 896, 935, 935, 1004, 1004, 1015, 1015, 1074, 1074, 1137, 1137, 1246, 1246, 1265, 1265, 1313, 1313, 1333, 1333, 1428, 1428, 1453, 1453, 1465, 1465, 1512, 1512, 1604, 1604, 1615, 1615, 1637, 1637, 3021, 3021, 3030, 3030, 3040, 3040, 3276, 3276, 3434, 3434, 3761, 3761], "q = (1/2, 0, 0)": [43, 51, 57, 68, 78, 84, 90, 94, 113, 113, 122, 122, 130, 135, 140, 145, 158, 159, 165, 169, 172, 183, 185, 192, 208, 215, 215, 221, 229, 230, 239, 247, 282, 293, 337, 340, 341, 367, 372, 380, 401, 405, 507, 516, 522, 528, 538, 545, 593, 600, 609, 615, 699, 703, 754, 758, 767, 768, 834, 834, 849, 856, 897, 899, 941, 942, 998, 998, 1018, 1020, 1070, 1081, 1124, 1147, 1246, 1248, 1262, 1271, 1308, 1316, 1330, 1356, 1412, 1431, 1450, 1451, 1472, 1474, 1510, 1519, 1580, 1590, 1612, 1631, 1634, 1647, 3013, 3028, 3030, 3036, 3041, 3056, 3254, 3293, 3430, 3445, 3758, 3762], "q = (0, 0, 1/2)": [47, 51, 61, 61, 68, 71, 85, 93, 95, 110, 112, 124, 124, 127, 131, 143, 154, 163, 166, 169, 176, 179, 186, 192, 200, 205, 214, 231, 234, 237, 244, 268, 273, 298, 324, 339, 353, 358, 379, 390, 396, 413, 506, 516, 521, 522, 540, 548, 596, 601, 614, 615, 704, 710, 751, 751, 769, 779, 838, 842, 847, 858, 896, 897, 934, 937, 1003, 1008, 1015, 1015, 1068, 1078, 1135, 1135, 1244, 1248, 1255, 1279, 1314, 1316, 1317, 1344, 1422, 1442, 1456, 1458, 1461, 1470, 1512, 1512, 1586, 1604, 1605, 1617, 1624, 1642, 3011, 3026, 3029, 3036, 3039, 3043, 3257, 3283, 3429, 3445, 3758, 3763], "q = (1/2, 1/2, 0)": [52, 52, 61, 61, 83, 83, 101, 101, 117, 117, 130, 130, 135, 135, 142, 142, 161, 161, 169, 169, 184, 184, 193, 193, 210, 210, 217, 217, 224, 224, 241, 241, 289, 289, 333, 333, 358, 358, 372, 372, 401, 401, 516, 516, 523, 523, 543, 543, 597, 597, 612, 612, 701, 701, 760, 760, 764, 764, 835, 835, 852, 852, 898, 898, 941, 941, 996, 996, 1019, 1019, 1073, 1073, 1137, 1137, 1247, 1247, 1267, 1267, 1311, 1311, 1342, 1342, 1417, 1417, 1448, 1448, 1474, 1474, 1515, 1515, 1581, 1581, 1622, 1622, 1652, 1652, 3024, 3024, 3034, 3034, 3041, 3041, 3277, 3277, 3435, 3435, 3761, 3761], "q = (1/2, 1/2, 1/2)": [54, 54, 68, 68, 85, 85, 92, 92, 111, 111, 128, 128, 134, 134, 146, 146, 162, 162, 168, 168, 182, 182, 201, 201, 206, 206, 217, 217, 223, 223, 244, 244, 287, 287, 333, 333, 359, 359, 373, 373, 401, 401, 515, 515, 522, 522, 545, 545, 601, 601, 612, 612, 702, 702, 755, 755, 764, 764, 841, 841, 850, 850, 898, 898, 942, 942, 997, 997, 1019, 1019, 1073, 1073, 1136, 1136, 1247, 1247, 1267, 1267, 1311, 1311, 1342, 1342, 1417, 1417, 1449, 1449, 1474, 1474, 1515, 1515, 1581, 1581, 1622, 1622, 1652, 1652, 3024, 3024, 3034, 3034, 3041, 3041, 3275, 3275, 3435, 3435, 3760, 3760]}, "dispersion_cm-1": {"(ζ, 0, 0)": {"ζ = 0": [0, 0, 0, 53, 62, 73, 83, 89, 93, 112, 118, 121, 125, 135, 137, 147, 153, "…", 3294, 3428, 3447, 3758, 3762], "ζ = 1/4*": [27, 37, 57, 63, 68, 78, 86, 93, 99, 106, 119, 122, 126, 133, 144, "…", 3294, 3429, 3446, 3758, 3762], "ζ = 1/2": [43, 51, 57, 68, 78, 84, 90, 95, 113, 113, 122, 122, 130, 135, 140, "…", 3293, 3430, 3445, 3758, 3762]}, "(0, ζ, 0)": {"ζ = 0": [0, 0, 0, 56, 63, 72, 86, 89, 94, 112, 121, 121, 125, 135, 137, 145, 153, 158, "…", 3282, 3428, 3437, 3761, 3762], "ζ = 1/4*": [21, 29, 44, 59, 64, 71, 87, 92, 101, 111, 118, 123, 131, 137, 140, "…", 3282, 3429, 3435, 3761, 3762], "ζ = 1/2": [36, 36, 51, 51, 72, 72, 89, 89, 112, 112, 129, 129, 134, 134, 142, 142, 157, 157, 174, 174, 181, 181, 192, 192, 202, 202, 212, 212, 239, 239, "…", 3030, 3030, 3041, 3041, 3281, 3281, 3432, 3432, 3762, 3762]}, "(0, 0, ζ)": {"ζ = 0": [0, 0, 0, 53, 62, 72, 83, 90, 93, 112, 118, 121, 122, 135, 137, 146, 153, "…", 3285, 3428, 3445, 3758, 3764], "ζ = 1/4*": [27, 32, 47, 65, 67, 74, 82, 85, 92, 105, 112, 121, 128, 133, 140, "…", 3284, 3429, 3445, 3758, 3763], "ζ = 1/2": [47, 51, 61, 61, 68, 71, 85, 93, 95, 110, 111, 124, 124, 127, 131, "…", 3283, 3429, 3445, 3758, 3763]}}, "density_of_states": {"bin_width_cm-1": 200, "percent_of_modes": [22, 15, 8, 8, 8, 7, 7, 9, 4, 0, 0, 0, 0, 0, 0, 6, 2, 2, 2]}, "mean_frequency_cm-1": 969, "mean_frequency_by_element_cm-1": {"Sr": 142, "H": 1706, "C": 946, "O": 470}, "debye_temperature_of_the_mean_frequency_K": 1860, "widest_gap_cm-1": 1357, "branch_groups": [{"branches": 34, "range_cm-1": [0, 306], "kinetic_energy_percent": {"O": 67, "Sr": 17, "C": 11}}, {"branches": 8, "range_cm-1": [320, 413], "kinetic_energy_percent": {"O": 67, "H": 25}}, {"branches": 4, "range_cm-1": [502, 530], "kinetic_energy_percent": {"H": 46, "O": 41, "C": 13}}, {"branches": 2, "range_cm-1": [538, 549], "kinetic_energy_percent": {"O": 70, "C": 21}}, {"branches": 4, "range_cm-1": [593, 617], "kinetic_energy_percent": {"C": 58, "O": 33}}, {"branches": 2, "range_cm-1": [697, 719], "kinetic_energy_percent": {"O": 43, "C": 36, "H": 21}}, {"branches": 4, "range_cm-1": [749, 779], "kinetic_energy_percent": {"H": 81}}, {"branches": 4, "range_cm-1": [833, 861], "kinetic_energy_percent": {"C": 49, "O": 36, "H": 15}}, {"branches": 2, "range_cm-1": [895, 899], "kinetic_energy_percent": {"C": 54, "H": 24, "O": 21}}, {"branches": 2, "range_cm-1": [934, 943], "kinetic_energy_percent": {"O": 44, "C": 42, "H": 14}}, {"branches": 2, "range_cm-1": [996, 1008], "kinetic_energy_percent": {"H": 73, "O": 15, "C": 12}}, {"branches": 2, "range_cm-1": [1015, 1020], "kinetic_energy_percent": {"C": 45, "H": 36, "O": 19}}, {"branches": 2, "range_cm-1": [1067, 1084], "kinetic_energy_percent": {"C": 56, "O": 30, "H": 13}}, {"branches": 2, "range_cm-1": [1124, 1147], "kinetic_energy_percent": {"C": 66, "O": 25}}, {"branches": 2, "range_cm-1": [1244, 1248], "kinetic_energy_percent": {"H": 69, "C": 28}}, {"branches": 2, "range_cm-1": [1255, 1280], "kinetic_energy_percent": {"H": 76, "C": 23}}, {"branches": 4, "range_cm-1": [1308, 1356], "kinetic_energy_percent": {"H": 78, "C": 18}}, {"branches": 6, "range_cm-1": [1412, 1475], "kinetic_energy_percent": {"C": 44, "H": 30, "O": 26}}, {"branches": 2, "range_cm-1": [1509, 1519], "kinetic_energy_percent": {"H": 81, "C": 13}}, {"branches": 6, "range_cm-1": [1579, 1653], "kinetic_energy_percent": {"C": 47, "H": 32, "O": 21}}, {"branches": 6, "range_cm-1": [3010, 3067], "kinetic_energy_percent": {"H": 93}}, {"branches": 2, "range_cm-1": [3254, 3295], "kinetic_energy_percent": {"H": 94}}, {"branches": 2, "range_cm-1": [3428, 3453], "kinetic_energy_percent": {"H": 95}}, {"branches": 2, "range_cm-1": [3758, 3764], "kinetic_energy_percent": {"H": 94}}], "zero_point_energy_meV_per_atom": 180.3, "vibrational_free_energy_meV_per_atom": {"50 K": 180, "100 K": 179, "200 K": 172, "298 K": 161, "600 K": 103, "1000 K": -15}, "vibrational_entropy_J_per_K_mol_atoms": {"50 K": 1.3, "100 K": 4.0, "200 K": 9.0, "298 K": 13.2, "600 K": 23.3, "1000 K": 32.9}, "isochoric_heat_capacity_J_per_K_mol_atoms": {"50 K": 2.5, "100 K": 5.5, "200 K": 9.1, "298 K": 11.7, "600 K": 17.1, "1000 K": 20.4}, "isochoric_specific_heat_at_298_K_J_per_g_K": 0.833, "mean_on_site_force_constant_N_per_m": {"Sr": 131, "H": 247, "C": 831, "O": 457}, "rms_displacement_along_one_axis_at_298_K_Å": null, "rms_displacement_along_one_axis_at_0_K_Å": null, "rms_displacement_by_axis_at_298_K_Å": null}, "structure": {"cell": {"a": 6.537, "b": 7.041, "c": 7.748, "beta": 98.17}, "sites": [["Sr", "2a", 0.1062, -0.0011, 0.105], ["H", "2a", 0.0925, 0.1452, 0.4608], ["H", "2a", 0.2144, 0.7451, 0.5362], ["H", "2a", 0.3578, 0.1602, 0.8221], ["H", "2a", 0.3786, 0.2106, 0.4096], ["H", "2a", 0.438, 0.5292, 0.4045], ["H", "2a", 0.5049, 0.0348, 0.9515], ["C", "2a", 0.1465, 0.4929, 0.2514], ["C", "2a", 0.2066, 0.5937, 0.5674], ["C", "2a", 0.2865, 0.4753, 0.4263], ["C", "2a", 0.3512, 0.5556, 0.7373], ["O", "2a", 0.0011, 0.5399, 0.5819], ["O", "2a", 0.0781, 0.344, 0.1744], ["O", "2a", 0.1106, 0.6571, 0.1895], ["O", "2a", 0.2788, 0.4987, 0.8693], ["O", "2a", 0.3043, 0.2867, 0.49], ["O", "2a", 0.3698, 0.0371, 0.8778], ["O", "2a", 0.4583, 0.0803, 0.2676]], "relaxed_in": "r²SCAN+rVV10", "starting_structure": "a measured one from the Crystallography Open Database"}, "ground_state": {"method": "r²SCAN+rVV10", "program": "dft", "energy_above_hull_meV_per_atom": 120, "magnetic_order": "none"}, "notes_on_the_results": {"notes": ["The zone's boundary is listed only where a wave doubles the cell. The softest mode there has 64% of its kinetic energy on O and 22% on Sr, and moves the atoms mostly along b. H moves furthest.", "A mode at Γ or on the zone's boundary is too soft, beside the calculation's noise, to be sure of its frequency or that it's real, so the displacements are unsettled and may be far off, and the sums at 50 to 200 K are less sure than the rest.", "The remaining notes are on the crystal's structure and ground state.", "Learned potentials relaxed some other structures of this formula and put them higher, and DFT didn't calculate them, so one may still be lower."]}, "run_times": {"this_property": ["r²SCAN+rVV10 single point, 487 runs: from 5 s (36 atoms, 32 k-points) to 48 s (72 atoms, 16 k-points) on 16 vCPUs, summing to 3.4 h.", "r²SCAN DFPT permittivity and Born charges with their ground state (36 atoms, 36 k-points, further k-points of its own for the field's response): 44 s on 4 vCPUs (Intel Xeon Platinum 8488C).", "phonopy, phonon spectrum and thermal properties from given force constants (36 atoms): 30 s on 4 vCPUs (Intel Xeon).", "phonopy, phonon density of states from given force constants (36 atoms): 8 s on 4 vCPUs (Intel Xeon).", "phonopy, phonon dispersion from given force constants (36 atoms): 2 s on 4 vCPUs (Intel Xeon).", "Together these used 54 vCPU-hours."]}}